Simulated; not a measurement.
{"formula": "MgCdGe2As4", "space_group": "I-4", "property": "vacancy", "of": {"defect": "Ge vacancy", "site": ["Ge", "2b", 0, 0, 0.5], "ends_as": "As on Ge's site beside a vacancy of As", "charge": 0}, "method": {"name": "r²SCAN+rVV10 supercell, relaxed in a fixed cell", "program": "dft", "known_error": "In 25 pure metals the vacancy's energy was 0.3 eV from the measured one on average and up to 1.1 eV off, and five vacancies other than O's in compounds with a gap were 0.2 to 1.1 eV too low; no alloy or metallic compound was checked, and of magnetic compounds only two oxides, whose O vacancies were 0.3 and 0.9 eV too high."}, "notes": ["It is in a supercell of 64 atoms that repeats every 11.9 Å.", "In the compound the chemical potential of Ge is at most its element's, and wherever it is lower, the vacancy costs less by as much.", "Only the neutral defect was calculated, though in a crystal with a gap a charged one may cost less.", "An element's sites are numbered in the order in which the structure lists them."], "caution": "The crystal's structure or ground state is in some doubt; see the notes after the results.", "values": {"formation_energy_with_its_atom_put_in_its_element_eV": 1.81, "element_as": "Ge (space group Fd-3m)", "change_of_net_moment_muB": 0.0}, "structure": {"cell": {"a": 5.949, "c": 11.142}, "sites": [["Mg", "2a", 0, 0, 0], ["Cd", "2c", 0, 0.5, 0.25], ["Ge", "2b", 0, 0, 0.5], ["Ge", "2d", 0, 0.5, 0.75], ["As", "8g", 0.2232, 0.2532, 0.6232]], "relaxed_in": "r²SCAN+rVV10", "starting_structure": "a calculated one from the Open Quantum Materials Database"}, "ground_state": {"method": "r²SCAN+rVV10", "program": "dft", "energy_above_hull_meV_per_atom": 6, "magnetic_order": "none"}, "notes_on_the_results": {"notes": ["Of the sites that DFT relaxed, the cheapest is Ge1. With no atom moved, it would take 4.27 eV in a run without spin, and perhaps far less with spin.", "Relaxing moves the nearest atoms: 4 As by between 2.21 Å inwards and 0.06 Å outwards. One As atom moves into the empty site and leaves its own, so the defect is an antisite beside a vacancy of As. The distances that shorten by 0.4 Å or more, to under 3.6 Å, are 3 As–As from 3.97 to 2.46 Å and 1 Ge–Mg from 4.08 to 3.12 Å.", "The crystal's gap in r²SCAN+rVV10 is 0.78 eV, and the vacancy leaves no level deep in it, and no free electrons or holes.", "A learned potential (PET-OMat) gave DFT its first guesses. It also pushed the atoms around this vacancy to look for other minima, and the lowest that it reached in that way led DFT to the form that counts. Such a search can miss a still lower one. Ten further starting structures for DFT had a new bond or two between the vacancy's anions, or one anion moved into the empty site. Those gave no clearly lower form. Also relaxed: Ge2 from a pushed guess, 0.04 eV higher (its largest move is As's 2.24 Å and its shortest new contact is As–As at 2.45 Å); Ge2 from a starting structure with bonded anions, 1.25 eV higher (its largest move is As's 0.86 Å and its shortest new contact is As–As at 2.56 Å); Ge1 from its first guess, 1.25 eV higher (its largest move is As's 0.70 Å and its shortest new contact is As–As at 2.61 Å); Ge2 from its first guess, 1.27 eV higher.", "The remaining notes are on the crystal's structure and ground state.", "At its size, the gap in r²SCAN+rVV10 is typically 20 to 40% too narrow, by our tests, and can be under half the real one."]}, "run_times": {"this_property": ["The learned potential PET-OMat, relaxations of a supercell with a vacancy (63 atoms, 2 defect positions): 47 s on 16 vCPUs (AMD EPYC).", "r²SCAN+rVV10 relaxation in a fixed cell, 17 runs (9 k-points): from 45 s (63 atoms, 6 steps) to 2.8 min (63 atoms, 14 steps) on 16 vCPUs (AMD EPYC), summing to 25 min.", "r²SCAN+rVV10 single point, 36 runs (63 atoms): from 24 s (9 k-points) to 2.2 min (32 k-points) on 16 vCPUs (AMD EPYC), summing to 42 min.", "r²SCAN+rVV10 single point (8 atoms, 72 k-points): 11 s on 4 vCPUs (AMD EPYC).", "Together these used 18 vCPU-hours.", "Its runs, timed or not, include those on the perfect crystal, but not any shared ones behind its element's energy."]}}